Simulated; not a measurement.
{"formula": "BaSr5Te6", "space_group": "C2/m", "property": "shifts of the vibrations at Γ with pressure", "method": {"name": "harmonic modes at Γ, from force constants by displacements in r²SCAN+rVV10, in cells with 2% less and more volume, with the shape and atoms relaxed", "program": "The DFT code, with our own scripts for the modes and their slopes", "known_error": "In our tests on 14 insulators without moments, half of 62 measured slopes, all under 10 cm⁻¹ per GPa, were met within 0.4, and nine in ten within 1.1."}, "notes": ["A Grüneisen parameter is −d ln ν/d ln V, and a slope is that times the frequency over the bulk modulus, both at zero pressure and 0 K.", "In our tests, two codes' Grüneisen parameters differed by up to 0.15 for lines above 170 cm⁻¹, and mostly by up to 0.4 for those from 90 to 150, and none under 90 was compared. For a line near 90 cm⁻¹ that pressure softens fast, they were −5.9 and −4.4.", "Polar modes are taken at their transverse frequencies.", "The cell's angles change too, so the axes' changes needn't add up to the volume's.", "The values leave out spin–orbit coupling.", "The remaining notes are on the crystal's structure and ground state.", "The gap in r²SCAN+rVV10 is typically 20 to 30% too narrow, by our tests.", "With spin–orbit coupling a gap in r²SCAN+rVV10 is usually too narrow, so it needn't be nearer the real one than the gap without."], "structure": {"cell": {"a": 8.24, "b": 14.271, "c": 8.238, "beta": 109.49}, "sites": [["Ba", "2a", 0, 0, 0], ["Sr", "2d", 0, 0.5, 0.5], ["Sr", "4g", 0, 0.3328, 0], ["Sr", "4h", 0, 0.1651, 0.5], ["Te", "4i", 0.2562, 0, 0.746], ["Te", "8j", 0.2446, 0.3296, 0.7455]], "relaxed_in": "r²SCAN+rVV10", "starting_structure": "a calculated one from the Alexandria database"}, "values": {"highest_mode_slope_cm-1_per_GPa": 4.8, "highest_mode_gruneisen_parameter": 1.2, "least_gruneisen_parameter_of_modes_from_50_cm-1": -0.3, "modes": [{"frequency_cm-1": 63, "symmetry": "Bu", "allowed_in": "infrared", "gruneisen_parameter": -0.2, "slope_cm-1_per_GPa": -0.3, "kinetic_energy_and_motion": "Te 54%, Ba 27%, Sr 19%"}, {"frequency_cm-1": 66, "symmetry": "Au", "allowed_in": "infrared", "gruneisen_parameter": 0.3, "slope_cm-1_per_GPa": 0.6, "kinetic_energy_and_motion": "Te 53%, Ba 26%, Sr 22%"}, {"frequency_cm-1": 66, "symmetry": "Bg", "allowed_in": "Raman", "gruneisen_parameter": -0.3, "slope_cm-1_per_GPa": -0.5, "kinetic_energy_and_motion": "Te 60%, Sr 40%"}, {"frequency_cm-1": 67, "symmetry": "Bu", "allowed_in": "infrared", "gruneisen_parameter": 0.6, "slope_cm-1_per_GPa": 1.1, "kinetic_energy_and_motion": "Te 52%, Ba 34%"}, {"frequency_cm-1": 71, "symmetry": "Ag", "allowed_in": "Raman", "gruneisen_parameter": 0.3, "slope_cm-1_per_GPa": 0.7, "kinetic_energy_and_motion": "Te 63%, Sr 37%"}, {"frequency_cm-1": 71, "symmetry": "Bg", "allowed_in": "Raman", "gruneisen_parameter": 0.6, "slope_cm-1_per_GPa": 1.1, "kinetic_energy_and_motion": "Te 62%, Sr 38%"}, {"frequency_cm-1": 73, "symmetry": "Bu", "allowed_in": "infrared", "gruneisen_parameter": 1.0, "slope_cm-1_per_GPa": 2.0, "kinetic_energy_and_motion": "Te 66%, Sr 31%"}, {"frequency_cm-1": 75, "symmetry": "Bg", "allowed_in": "Raman", "gruneisen_parameter": 1.2, "slope_cm-1_per_GPa": 2.6, "kinetic_energy_and_motion": "Te 67%, Sr 33%"}, {"frequency_cm-1": 85, "symmetry": "Ag", "allowed_in": "Raman", "gruneisen_parameter": 1.8, "slope_cm-1_per_GPa": 4.1, "kinetic_energy_and_motion": "Te 98%"}, {"frequency_cm-1": 87, "symmetry": "Bg", "allowed_in": "Raman", "gruneisen_parameter": 1.8, "slope_cm-1_per_GPa": 4.3, "kinetic_energy_and_motion": "Te 92%"}, {"frequency_cm-1": 90, "symmetry": "Au", "allowed_in": "infrared", "gruneisen_parameter": 1.6, "slope_cm-1_per_GPa": 4.0, "kinetic_energy_and_motion": "Te 79%"}, {"frequency_cm-1": 92, "symmetry": "Bu", "allowed_in": "infrared", "gruneisen_parameter": 2.0, "slope_cm-1_per_GPa": 5.1, "kinetic_energy_and_motion": "Sr 77%, Ba 19%"}, {"frequency_cm-1": 92, "symmetry": "Au", "allowed_in": "infrared", "gruneisen_parameter": 1.5, "slope_cm-1_per_GPa": 3.8, "kinetic_energy_and_motion": "Te 48%, Sr 37%"}, {"frequency_cm-1": 93, "symmetry": "Au", "allowed_in": "infrared", "gruneisen_parameter": 1.3, "slope_cm-1_per_GPa": 3.4, "kinetic_energy_and_motion": "Te 51%, Sr 49%"}, {"frequency_cm-1": 95, "symmetry": "Ag", "allowed_in": "Raman", "gruneisen_parameter": 1.0, "slope_cm-1_per_GPa": 2.8, "kinetic_energy_and_motion": "Te 87%"}, {"frequency_cm-1": 100, "symmetry": "Ag", "allowed_in": "Raman", "gruneisen_parameter": 1.4, "slope_cm-1_per_GPa": 3.9, "kinetic_energy_and_motion": "Te 95%"}, {"frequency_cm-1": 101, "symmetry": "Bu", "allowed_in": "infrared", "gruneisen_parameter": 2.2, "slope_cm-1_per_GPa": 6.3, "kinetic_energy_and_motion": "Sr 44%, Te 39%, Ba 18%"}, {"frequency_cm-1": 104, "symmetry": "Bu", "allowed_in": "infrared", "gruneisen_parameter": 1.8, "slope_cm-1_per_GPa": 5.1, "kinetic_energy_and_motion": "Sr 38%, Ba 33%, Te 28%; stretches Ba–Te and Sr–Te"}, {"frequency_cm-1": 104, "symmetry": "Bg", "allowed_in": "Raman", "gruneisen_parameter": 2.0, "slope_cm-1_per_GPa": 6.0, "kinetic_energy_and_motion": "Sr 74%, Te 26%; stretches Sr–Te"}, {"frequency_cm-1": 108, "symmetry": "Ag", "allowed_in": "Raman", "gruneisen_parameter": 1.2, "slope_cm-1_per_GPa": 3.8, "kinetic_energy_and_motion": "Te 97%"}, {"frequency_cm-1": 110, "symmetry": "Bg", "allowed_in": "Raman", "gruneisen_parameter": 2.0, "slope_cm-1_per_GPa": 6.1, "kinetic_energy_and_motion": "Sr 67%, Te 33%; stretches Sr–Te"}, {"frequency_cm-1": 115, "symmetry": "Au", "allowed_in": "infrared", "gruneisen_parameter": 2.2, "slope_cm-1_per_GPa": 6.9, "kinetic_energy_and_motion": "Sr 56%, Te 41%; stretches Sr–Te"}, {"frequency_cm-1": 115, "symmetry": "Bu", "allowed_in": "infrared", "gruneisen_parameter": 2.2, "slope_cm-1_per_GPa": 7.1, "kinetic_energy_and_motion": "Sr 62%, Te 38%; stretches Sr–Te"}, {"frequency_cm-1": 117, "symmetry": "Bu", "allowed_in": "infrared", "gruneisen_parameter": 2.0, "slope_cm-1_per_GPa": 6.7, "kinetic_energy_and_motion": "Sr 58%, Te 37%; stretches Sr–Te"}, {"frequency_cm-1": 120, "symmetry": "Au", "allowed_in": "infrared", "gruneisen_parameter": 1.8, "slope_cm-1_per_GPa": 6.1, "kinetic_energy_and_motion": "Te 35%, Sr 35%, Ba 30%"}, {"frequency_cm-1": 120, "symmetry": "Ag", "allowed_in": "Raman", "gruneisen_parameter": 2.1, "slope_cm-1_per_GPa": 7.1, "kinetic_energy_and_motion": "Sr 63%, Te 37%; stretches Sr–Te"}, {"frequency_cm-1": 120, "symmetry": "Bg", "allowed_in": "Raman", "gruneisen_parameter": 2.4, "slope_cm-1_per_GPa": 8.0, "kinetic_energy_and_motion": "Sr 60%, Te 40%; stretches Sr–Te"}, {"frequency_cm-1": 124, "symmetry": "Au", "allowed_in": "infrared", "gruneisen_parameter": 1.9, "slope_cm-1_per_GPa": 6.7, "kinetic_energy_and_motion": "Sr 62%, Te 36%; stretches Sr–Te"}, {"frequency_cm-1": 125, "symmetry": "Bu", "allowed_in": "infrared", "gruneisen_parameter": 2.0, "slope_cm-1_per_GPa": 6.8, "kinetic_energy_and_motion": "Sr 45%, Te 31%, Ba 24%"}, {"frequency_cm-1": 128, "symmetry": "Bg", "allowed_in": "Raman", "gruneisen_parameter": 1.9, "slope_cm-1_per_GPa": 7.0, "kinetic_energy_and_motion": "Sr 79%, Te 21%; stretches Sr–Te"}, {"frequency_cm-1": 129, "symmetry": "Ag", "allowed_in": "Raman", "gruneisen_parameter": 1.8, "slope_cm-1_per_GPa": 6.4, "kinetic_energy_and_motion": "Sr 77%, Te 23%; stretches Sr–Te"}, {"frequency_cm-1": 132, "symmetry": "Bu", "allowed_in": "infrared", "gruneisen_parameter": 2.0, "slope_cm-1_per_GPa": 7.4, "kinetic_energy_and_motion": "Sr 56%, Te 34%; stretches Sr–Te"}, {"frequency_cm-1": 145, "symmetry": "Bu", "allowed_in": "infrared", "gruneisen_parameter": 1.2, "slope_cm-1_per_GPa": 4.8, "kinetic_energy_and_motion": "Sr 92%; stretches Sr–Te"}], "bulk_modulus_GPa": 36, "percent_change_of_axes_for_1_percent_of_volume": {"a": 0.33, "b": 0.34, "c": 0.33}}, "ground_state": {"method": "r²SCAN+rVV10", "program": "dft", "energy_above_hull_meV_per_atom": 7, "magnetic_order": "none"}, "notes_on_the_results": {"notes": ["A separate calculation of its harmonic spectrum, by frozen waves, found no imaginary mode at its own wavevectors."]}, "run_times": {"this_property": ["r²SCAN+rVV10 relaxation in a fixed cell, 7 runs (12 atoms, 100 k-points): from 11 s (1 step) to 24 s (3 steps) on 16 vCPUs (AMD EPYC), summing to 1.9 min.", "r²SCAN+rVV10 finite-difference Γ-point phonons with their ground state, 3 runs (12 atoms, 36 k-points): 1.9 to 2.7 min each on 16 vCPUs, summing to 7.2 min.", "Together these used 2.4 vCPU-hours."]}}